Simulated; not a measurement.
{"formula": "ZnP4", "space_group": "P2_1/c", "property": "infrared spectrum", "method": {"name": "r²SCAN, from the harmonic vibrations at Γ and the Born charges", "program": "dft", "known_error": "In our tests of r²SCAN on 200 measured infrared and Raman lines of 41 crystals, half of the frequencies were within 1.6% and nine in ten within 7%, soft ones worst, but no intensity was compared with a measurement."}, "notes": ["By symmetry, the optical modes are 6Ag + 6Bg, seen in Raman spectra alone; and 8Au + 7Bu, seen in infrared spectra alone.", "Only a few kinds of bond are examined in naming a mode's motion, so it may also stretch others.", "The lines are at their harmonic, transverse frequencies, and a negative one is imaginary. Stability away from Γ wasn't calculated. Intensities are areas, averaged over directions and for a mole of the formula as it's written. A relative one has the largest as 100, and is null where symmetry forbids the line. Brackets give the direction of the field that is absorbed. Only the main shares of the kinetic energy are given."], "caution": "Some of these results are doubtful; see the notes after them.", "values": {"infrared_active_lines": 15, "strongest_line_cm-1": null}, "structure": {"cell": {"a": 5.027, "b": 5.023, "c": 7.404, "beta": 100.59}, "sites": [["Zn", "2a", 0, 0, 0], ["P", "4e", 0.2398, 0.2088, 0.7466], ["P", "4e", 0.3947, 0.6141, 0.0965]], "relaxed_in": "r²SCAN", "starting_structure": "a calculated one from the Alexandria database"}, "ground_state": {"method": "r²SCAN", "program": "dft", "energy_above_hull_meV_per_atom": 57, "magnetic_order": "none"}, "notes_on_the_results": {"notes": ["In r²SCAN the gap is only 0.29 eV, under the 0.3 eV that we ask of an infrared spectrum. So the spectrum's numbers are only as calculated, and the instability is unsure too. None but the number of lines counts as a value.", "The second strongest line, at 153 cm⁻¹, is 92% as strong as the strongest, so a small error could make them change places.", "The Born charges, as means over directions and each element's atoms, are 2.78 for Zn and −0.69 for P. A line's dipole needn't follow from the mean Born charges, since their principal values run from 2.19 to 3.33 for Zn and from −1.71 to 0.54 for P.", "An imaginary frequency means that in r²SCAN the crystal would distort along that vibration. Moving the atoms along the vibration at 27i cm⁻¹ would lower the space group to P2_1.", "The remaining notes are on the crystal's structure and ground state.", "In r²SCAN, a gap as narrow as this crystal's is often half the real one, or less."]}, "run_times": {"this_property": ["r²SCAN DFPT Γ-point phonons, permittivity and Born charges with their ground state (10 atoms, 224 k-points, further k-points of its own for the field's response): 96 s on 16 vCPUs (Intel Xeon).", "r²SCAN DFPT Γ-point phonons with their ground state (10 atoms, 840 k-points): 2.8 min on 16 vCPUs (Intel Xeon).", "Together these used 70 vCPU-minutes."]}}